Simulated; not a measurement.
{"formula": "TbUSe4", "space_group": "C2/m", "property": "band gap", "method": {"name": "HSE06, without phonons or spin–orbit coupling", "program": "our DFT code", "known_error": "We have no test on such magnets, and in our tests on four magnetic dioxides of actinides HSE06 missed the measured gap by 0.3 eV on average."}, "notes": ["Whether the gap is direct is judged in the zone of the magnetic cell, which is twice as large as the crystal's primitive cell and folds its bands.", "Real 4f levels can lie within the gap, and absorb light below it.", "Spin–orbit coupling, which is left out, splits a partly filled f shell, and may change this gap markedly.", "The remaining notes are on the crystal's structure and ground state.", "Tb is calculated as trivalent, with its 4f electrons held in the core, so their moment and levels are left out. Its PAW file is pslibrary's, regenerated with an added f projector that was set by agreement with VASP.", "A partly filled 5f shell has several states in r²SCAN, and a calculation can end in one that is up to 0.1 eV per atom above the lowest, with another gap and another ranking of the magnetic orders.", "The ground state's moments on uranium are the spins alone, without the orbital moments that spin–orbit coupling brings. The real moments on uranium, and their order, may be quite different, or they may vanish.", "r²SCAN puts the filled 5f levels of uranium too high and the empty ones too low, so the real gap may be much wider than r²SCAN's.", "The ground state's values with spin–orbit coupling are our DFT code's without it, plus the changes that VASP finds in r²SCAN, since our DFT code can't add it with our PAW files that hold 4f electrons in the core.", "r²SCAN+rVV10 can choose the wrong magnetic order, or give one to a crystal that really has none."], "caution": "The crystal's structure or ground state is in some doubt; see the notes after the results.", "structure": {"cell": {"a": 12.478, "b": 4.155, "c": 7.064, "beta": 101.25}, "sites": [["Tb", "2a", 0, 0, 0], ["U", "2d", 0, 0.5, 0.5], ["Se", "4i", 0.1227, 0, 0.3885], ["Se", "4i", 0.377, 0, 0.1374]], "relaxed_in": "r²SCAN+rVV10", "starting_structure": "a calculated one from the Alexandria database"}, "values": {"band_gap_eV": 1.68, "gap_type": "indirect", "least_direct_gap_eV": 1.74, "band_gap_with_spin_orbit_eV": null}, "ground_state": {"method": "r²SCAN+rVV10", "program": "our DFT code", "energy_above_hull_meV_per_atom": 72, "band_gap_eV": 0.95, "band_gap_with_spin_orbit_eV": 0.82, "magnetic_order_without_4f_moments": "antiferromagnetic"}, "notes_on_the_results": {"notes": ["HSE06 with spin–orbit coupling isn't set up here for magnets. The change that the coupling makes in VASP's r²SCAN would leave a gap of 1.54 eV, but what it does to this partly filled shell there needn't hold in HSE06.", "The remaining notes are on the crystal's structure and ground state.", "The ground state's band edges weren't searched for again with spin–orbit coupling, so its gap with that may be too wide."]}, "run_times": {"this_property": ["Our DFT code, HSE06 single point with band energies, 2 runs (12 atoms, 24 k-points, bands at 8 k-points, spin-polarised): 10 to 11 min each on 16 vCPUs (AMD EPYC).", "Our DFT code, PBEsol+U single point, 2 runs (12 atoms, 12 k-points, spin-polarised): 7 to 13 s each on 4 vCPUs (AMD EPYC).", "Our DFT code, PBEsol+U search for the lowest filling of the orbitals (12 atoms, 12 k-points, spin-polarised, light settings): 14 s on 4 vCPUs (AMD EPYC).", "Together these used 5.6 vCPU-hours."]}}